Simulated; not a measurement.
{"formula": "CdZnS2", "space_group": "Pna2_1", "property": "refractive index and optical absorption", "method": {"name": "r²SCAN by independent particles, moved to HSE06's gap, without excitons, local fields, phonons or spin–orbit coupling", "program": "dft", "known_error": "In our tests on 54 crystals with direct gaps over 1.2 eV, it missed the refractive index measured below the gap by 3% on average, while Abbe numbers were about a quarter too high, and absorption near the edge was often only half the measured."}, "notes": ["The onsets share the error of HSE06's gap. In our tests on 150 semiconductors to which it gave 1 to 4 eV, HSE06 missed the measured gap by 0.3 eV on average, and was up to about 1 eV too narrow in ionic ones.", "The remaining notes are on the crystal's structure and ground state.", "The gap in r²SCAN is typically 20 to 30% too narrow, by our tests."], "structure": {"cell": {"a": 6.866, "b": 7.988, "c": 6.5}, "sites": [["Cd", "4a", 0.0876, 0.1235, 0], ["Zn", "4a", 0.0781, 0.6261, -0.0003], ["S", "4a", 0.0678, 0.6115, 0.6402], ["S", "4a", 0.097, 0.1386, 0.6083]], "relaxed_in": "r²SCAN", "starting_structure": "a calculated one from the Alexandria database"}, "values": {"refractive_index_at_long_wavelengths": 2.28, "electronic_permittivity": 5.22, "refractive_index_at_589_nm": 2.4, "refractive_index_at_589_nm_by_polarisation": {"along a": 2.39, "along b": 2.41, "along c": 2.41}, "birefringence_at_long_wavelengths": 0.019, "birefringence_at_589_nm": 0.022, "abbe_number": null, "onset_of_direct_absorption_at_1_per_μm_eV": 2.73, "onset_above_band_gap_eV": 0.04, "onset_of_direct_absorption_at_10_per_μm_eV": 4.01, "direct_absorption_at_589_nm_per_μm": 0, "efficiency_of_an_ideal_solar_cell_0.5_μm_thick_by_direct_absorption_percent": 8.2}, "ground_state": {"method": "r²SCAN", "program": "dft", "energy_above_hull_meV_per_atom": 6, "magnetic_order": "none"}, "notes_on_the_results": {"notes": ["Every transition is moved up by 0.61 eV, which makes the least direct gap 2.69 eV, as in HSE06. That is also its band gap.", "The transition across r²SCAN's least direct gap, at Γ, is allowed: its Kane energy 2|p|²/m is 6.12 eV, as a mean over polarisations (9.0 along a, 9.3 along b and 0.00 along c). That is summed over the 2 transitions within about 0.03 eV of the lowest. Another strong transition lies only 0.06 eV higher, and isn't counted.", "The polarisations' onsets lie close together: their spread, from where one reaches 1 per μm to where all do, is 0.05 eV.", "Up to 10 eV, the mean ε₂, smoothed, has peaks of 7.9 at 6.1 eV and 9.0 at 7.8 eV.", "The mean index rises by 0.1217 from 656 to 486 nm, for an Abbe number of 11.5, which doesn't count, since the crystal absorbs at or near those wavelengths.", "Sunlight (AM1.5G) offers 4.1 mA/cm² above the band gap of 2.69 eV, of which a film 500 nm thick on a mirror, with no reflection at its front, absorbs 3.7. With only the radiative loss of a perfect absorber with that gap, a film's efficiency would be 8.2%."]}, "run_times": {"this_property": ["HSE06 single point with band energies (16 atoms, 36 k-points, bands at 2 k-points): 38 s on 16 vCPUs (AMD EPYC).", "r²SCAN single point with independent-particle optics, 2 runs (16 atoms, 48 k-points): 40 s (1 k-point for the optics, 27 empty bands) and 8.3 min (67 empty bands) on 4 vCPUs.", "Together these used 46 vCPU-minutes."]}}